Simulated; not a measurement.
{"formula": "MoSe2", "space_group": "R3m", "property": "point defect", "of": {"defect": "Ta on Mo's site"}, "method": {"name": "DD-RSH-CAM supercell at one k-point, with the atoms held where r²SCAN+rVV10 left them after a search in PBEsol, and corrected for its size", "program": "VASP 6.6.1, with our DFT code for the band gap and the permittivities, and pydefect 0.10.1 for the correction", "known_error": "Four deep acceptors' levels were 0.4 to 1.2 eV deeper than measured."}, "notes": ["Charges from +1 to −1 were calculated, in a supercell of 48 atoms whose images lie 10.1 Å apart. There, at one mean-value k-point, away from Γ, VASP relaxed eight defect structures with PBEsol, and then, with r²SCAN+rVV10, the best at each charge that the defect held. A relaxation stops, often at its first step in the second functional, once it is predicted to gain under 4 meV more in the first or 8 meV in the second, and that gain is counted. One that runs out of steps may have up to 50 meV left. The size correction (after Kumagai and Oba) uses a static permittivity of 6.9 to 16.4 by axis.", "Where Ta has a partly filled d or f shell, its levels are less sure, since its structures and spins are r²SCAN's, and a hybrid too can misplace such a shell.", "Only the nearest neighbours are listed, so longer bonds may be left out.", "A shallow level's depth isn't the hybrid's own, since the model takes its mass and permittivity from the study in r²SCAN."], "caution": "The crystal's structure or ground state is in some doubt; see the notes after the results.", "values": {"host_band_gap_eV": 1.38, "stable_charges": [0, -1], "transition_levels": [{"charges": "0/-1", "above_valence_band_eV": 0.08, "below_conduction_band_eV": 1.29, "kind": "shallow acceptor"}]}, "structure": {"cell": {"a": 3.308, "c": 19.602}, "sites": [["Mo", "3a", 0, 0, 0], ["Se", "3a", 0, 0, 0.2489], ["Se", "3a", 0, 0, 0.4178]], "relaxed_in": "r²SCAN+rVV10", "starting_structure": "a calculated one from the Open Quantum Materials Database"}, "ground_state": {"method": "r²SCAN+rVV10", "program": "our DFT code", "energy_above_hull_meV_per_atom": 0, "magnetic_order": "none"}, "notes_on_the_results": {"notes": ["VASP then ran DD-RSH-CAM on two of the defect's structures and on the perfect cell, with the atoms held. Those are the states that were stable in r²SCAN or might become so, and the hybrid hasn't tested any other charge. The valence-band top is the perfect cell's highest level, moved by r²SCAN's step from its k-point to the true top, and the gap of 1.4 eV is DD-RSH-CAM's by our DFT code. DD-RSH-CAM's share of exact exchange falls from 100% at short range to 8% at long range, which is the inverse of the crystal's electronic permittivity, and is half way between at 0.4 Å. Where a band edge is made of d levels whose shell isn't full, DD-RSH-CAM's gap can be far too wide: by 1 to 3 eV in the monoxides from MnO to NiO (Liu et al., 2020, J. Phys.: Condens. Matter 32, 015502). In our tests it is 0.7 eV too wide in TiO₂, whose shell is empty, and in LiCoO₂, whose cobalt has no moment, it is 6.5 eV where HSE06 gives 4.2.", "As the Fermi level rises through the gap, the defect's charge goes from 0 to −1. (0/−1) is shallow: no deeper state of its hole was found, and a hydrogen-like model with a calculated band mass of 0.91 free-electron masses binds it by roughly 0.082 eV. No positive state was found to be stable in the gap.", "Counting from the valence-band top, the study from r²SCAN+rVV10's energies, in HSE06's gap of 1.4 eV, has (0/−1) shallow, about 0.082 eV from the valence-band top by a hydrogen-like model.", "At a charge of −1, it has 6 Se at 2.57 Å, where Mo had 6 Se at 2.53 Å.", "The remaining notes are on the crystal's structure and ground state.", "At its size, the gap in r²SCAN+rVV10 is typically 20 to 40% too narrow, by our tests, and can be under half the real one."]}, "run_times": {"this_property": ["Our DFT code, r²SCAN DFPT permittivity and Born charges with their ground state (3 atoms, 256 k-points, 256-point k-mesh for the density and further k-points of its own for the field's response): 12 s on 4 vCPUs (AMD EPYC).", "Our DFT code, RPA@r²SCAN dielectric matrix at one q-point with its ground state (3 atoms, 16 k-points, 556 empty bands, 150 eV screening cutoff): 4 s on 4 vCPUs (AMD EPYC).", "Our DFT code, DD-RSH-CAM single point (3 atoms, 256 k-points): 17 s on 16 vCPUs (AMD EPYC).", "Our DFT code, DD-RSH-CAM's screened stand-in single point with band energies (3 atoms, 256 k-points, bands at 4 k-points): 64 s on 16 vCPUs (Intel Xeon).", "Our DFT code, r²SCAN single point, 2 runs (3 atoms): 2 s (196 k-points) and 3 s (722 k-points) on 4 vCPUs (AMD EPYC).", "Our DFT code, r²SCAN single point with band energies, 4 runs (3 atoms): from 3 s (196 k-points, bands at 19 k-points) to 4 s (432 k-points, bands at 4 k-points) on 4 vCPUs (AMD EPYC), summing to 14 s.", "Our DFT code, HSE06 single point with band energies (3 atoms, 256 k-points, bands at 4 k-points): 20 s on 16 vCPUs (AMD EPYC).", "Our DFT code, r²SCAN DFPT Γ-point phonons, permittivity and Born charges with their ground state (3 atoms, 256 k-points, 256-point k-mesh for the density and further k-points of its own for the field's response): 13 s on 4 vCPUs (AMD EPYC).", "pydefect, finite-size charge corrections, 9 runs: 2 to 4 s each on 4 vCPUs (AMD EPYC), summing to 27 s.", "Its runs, timed or not, include those on the perfect crystal, and the semilocal search for the defect's structures."]}}